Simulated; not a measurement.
{"formula": "PdIn", "space_group": "Pm-3m", "property": "relaxed structure and ground state", "method": {"name": "r²SCAN", "program": "dft", "in_general": "The crystal is relaxed with density functional theory in a plane-wave PAW code, using r²SCAN, a meta-GGA functional, with spin. DFT starts from a learned potential's guess (PET-MAD or PET-OMat) where that lies near the starting structure, and from the starting structure too where the guess goes far. A few collinear magnetic orders are tried wherever a moment survives, and the relaxation keeps the starting symmetry unless such an order lowers it. All this is at 0 K, for perfectly ordered crystals, without zero-point energy, spin–orbit coupling, a Hubbard U or long-range dispersion forces."}, "structure": {"cell": {"a": 3.267}, "sites": [["Pd", "1a", 0, 0, 0], ["In", "1b", 0.5, 0.5, 0.5]], "relaxed_in": "r²SCAN", "starting_structure": "a calculated one from the Materials Project", "before_relaxation": {"space_group": "Pm-3m", "cell": {"a": 3.272}, "sites": [["Pd", "1a", 0, 0, 0], ["In", "1b", 0.5, 0.5, 0.5]]}}, "values": {"volume_Å3_per_atom": 17.44, "density_g_per_cm3": 10.53, "formation_energy_eV_per_atom": -0.566, "cohesive_energy_eV_per_atom": 3.82, "band_gap_eV": 0.0, "magnetic_order": "none"}, "notes_on_the_results": {"notes": ["Relaxed PdIn: space group Pm-3m, 2 atoms in the primitive cell, 17.44 Å³ per atom, 10.53 g/cm³", "Neighbours: Pd has 8 In at 2.83 Å and 6 Pd at 3.27 Å. In has 8 Pd at 2.83 Å and 6 In at 3.27 Å.", "Formation energy: −0.566 eV per atom, from fcc Pd (space group Fm-3m, ferromagnetic in r²SCAN, unlike the real metal; the moments lower it by about 10 meV per atom) and tetragonal In (space group I4/mmm).", "Magnetism: no moments. No lower state came from starting with parallel spins.", "Band gap (r²SCAN): none, so it is a metal. The density of states at the Fermi level, averaged over about 0.1 eV, is 0.31 per eV per atom."]}, "run_times": {"this_calculation": ["r²SCAN single point, 4 runs (2 atoms): from 4 s (256 k-points, spin-polarised) to 6 s (1,458 k-points, spin-polarised, light settings) on 4 vCPUs (AMD EPYC), summing to 19 s.", "r²SCAN relaxation, 2 runs (2 atoms, 5 steps): 7 s (2,916 k-points) and 10 s (6,912 k-points) on 4 vCPUs (AMD EPYC).", "r²SCAN single point with band energies (2 atoms, 1,372 k-points, bands at 204 k-points): 5 s on 4 vCPUs (AMD EPYC).", "Together these used 2.7 vCPU-minutes."]}}